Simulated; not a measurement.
{"formula": "Ba3PdIn", "space_group": "C2/m", "property": "electric field gradients and quadrupole couplings", "method": {"name": "r²SCAN", "program": "our DFT code", "known_error": "In our tests on 74 crystals, none a known magnet or with a U, 83 quadrupole couplings lay typically 10% from the measured ones, but small ones can be far off, and in four salts with nearly degenerate d orbitals Fe's Mössbauer splittings were mostly 1.6 to 3 times too large."}, "notes": ["The gradients are for atoms at rest. Vzz is the tensor's principal value of largest size. A coupling is the size of eQVzz/h, for the isotope's tabulated quadrupole moment Q (Stone, IAEA, INDC(NDS)-0833, 2021). A site's number counts its element's sites in the structure's order.", "Spin–orbit coupling is left out, which can move the gradients at and beside In. In our tests it moved some heavy elements' by next to nothing, and Bi's in Bi₂Se₃ by over half.", "The gradient at Pd is what is left of large parts that cancel. In our repeats of gradients over 0.3 × 10²¹ V/m² that passed our other checks, our DFT code's and VASP's sizes differed by over a quarter at 3 of 36 sites of Pd and 12 of 55 of Pt.", "The gradients are those of the magnetic state, whose order, uneven filling of the orbitals or slight distortion can give a site a gradient or an asymmetry that the structure's symmetry forbids. Where it makes a site's atoms differ, the largest is given. An NQR line leaves out the hyperfine field of that order, which would split it.", "The remaining notes are on the crystal's structure and ground state.", "r²SCAN can give a metal moments that are too large, or that the real one lacks, and can choose the wrong order."], "caution": "Some of these results are doubtful; see the notes after them.", "structure": {"cell": {"a": 17.763, "b": 4.712, "c": 11.725, "beta": 122.96}, "sites": [["Ba", "4i", 0.0957, 0, 0.4532], ["Ba", "4i", 0.3343, 0, 0.1849], ["Ba", "4i", 0.3637, 0, 0.7918], ["Pd", "4i", 0.2665, 0, 0.4367], ["In", "4i", 0.0614, 0, 0.9257]], "relaxed_in": "r²SCAN", "starting_structure": "a calculated one from the Alexandria database"}, "values": {"sites": {"Ba1": {"Vzz_1e21_V_per_m2": 7.33, "asymmetry": 0.73, "isotope": "137Ba", "quadrupole_coupling_size_MHz": 41.8, "highest_NQR_line_MHz": 22.7}, "Ba2": {"Vzz_1e21_V_per_m2": -7.58, "asymmetry": 0.07, "isotope": "137Ba", "quadrupole_coupling_size_MHz": 43.3, "highest_NQR_line_MHz": 21.7}, "Ba3": {"Vzz_1e21_V_per_m2": 8.22, "asymmetry": 0.15, "isotope": "137Ba", "quadrupole_coupling_size_MHz": 46.9, "highest_NQR_line_MHz": 23.6}, "Pd": {"Vzz_1e21_V_per_m2": 8.03, "asymmetry": 0.06, "isotope": "105Pd", "quadrupole_coupling_size_MHz": 128, "highest_NQR_line_MHz": 38.4}, "In": {"Vzz_1e21_V_per_m2": -11.7, "asymmetry": 0.58, "Vzz_axis": "at 79° to its shortest bond (to In)", "isotope": "115In", "quadrupole_coupling_size_MHz": 219, "highest_NQR_line_MHz": 35.5}}}, "ground_state": {"method": "r²SCAN", "program": "our DFT code", "energy_above_hull_meV_per_atom": 78, "magnetic_order": "ferromagnetic", "kind_of_order_is_decided_in_this_method": false}, "notes_on_the_results": {"notes": ["By Löwdin's projections, In's p orbital along the axis of Vzz holds 0.87 electrons, and the two across it 0.67 each on average. These counts move charge from anions to cations, so they compare only between sites with like neighbours, and to about 0.03 electron. In our tests such counts followed large changes of a gradient, but not always those of about 10%.", "At Ba1, Ba2, Ba3 and Pd, a coarser mesh of k-points may change the gradient by up to a quarter, or by 0.04 × 10²¹ V/m² where it is small.", "The remaining notes are on the crystal's structure and ground state.", "The magnetic order is undecided, since no order with opposed spins was tried."]}, "run_times": {"this_property": ["Our DFT code, r²SCAN single point with electric field gradients, 2 runs (10 atoms, spin-polarised): 2.2 min (540 k-points) and 5.4 min (960 k-points) on 16 vCPUs (AMD EPYC).", "Our DFT code, r²SCAN single point (10 atoms, 240 k-points, spin-polarised): 73 s on 16 vCPUs (AMD EPYC).", "Together these used 2.4 vCPU-hours."]}}